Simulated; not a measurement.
{"property": "capture of carriers at a defect's level", "host": "monoclinic HfO₂", "formula": "HfO2", "space_group": "P2_1/c", "defect": "an interstitial Ru", "symbol": "Ru_i", "level": "(+4/+3)", "series": ["Capture at the levels of Ru_i in monoclinic HfO₂", "Capture at the (+4/+3) level of Ru_i in monoclinic HfO₂, alone and with a neighbouring defect", "Capture at the (+4/+3) level of interstitials in monoclinic HfO₂", "Capture at the (+4/+3) level of interstitial Ru, in several hosts"], "method": "Every value is calculated by DFT, and not measured, in our plane-wave PAW DFT code. Each is under its method's name: the screened hybrid HSE06; DD-r²SCAN, which is r²SCAN with a share of 1/ε∞ = 0.22 of unscreened exact exchange; the middle-range hybrid HISS; or plain r²SCAN, whose gap is too narrow. The cell has 144 sites, on r²SCAN's lattice, with one mean-value k-point and smooth cutoffs centred on 510 eV (HSE06 and HISS) and 540 eV (DD-r²SCAN and r²SCAN). Each charge's start came from a search of many sites, shapes and spins in r²SCAN and HSE06. HSE06 relaxed those starts. To find two states that a downhill path joins, one charge's structure is then given the other charge and relaxed. Each method relaxed both states at those spins, and followed each along the line through the minima, with closed shells kept unpolarised. Lower electronic states were searched for at both minima's structures, and not at the other points. The points take a looser SCF tolerance than the default, which moved a test's energy by under 0.2 meV. Where the carrier leaves its orbital on the defect, the difference of the two curves is extended as a straight line. Levels have Kumagai and Oba's correction (Phys. Rev. B 89, 195205), and count from that method's own band edges. The ions beyond the cell are added, as a second vibration that a point charge displaces, to the relaxation energies, Huang–Rhys factors, light, barriers and cross-sections. Cross-sections follow Alkauskas, Yan and Van de Walle (Phys. Rev. B 90, 075202), on each method's anharmonic curves. All take HSE06's electron–phonon coupling with the bands within 26 meV of the edge, uncorrected for the cell's charge, and a point charge's Sommerfeld factor at HSE06's harmonic mean mass. That analysis is by our own code. There is no spin–orbit coupling, dispersion term, vibrational entropy or narrowing of the gap by vibrations.", "lab_check": {"result": "This kind missed most of the marks that were set before it was compared with measurements. Only its levels passed. The figures are HSE06's, mostly for Si, Ge and GaN, and no gate oxide or silicon nitride was checked.", "levels": "Passed in HSE06 and DD-r²SCAN, and missed in the other two. 55 of 57 were found, and missed by 0.13 eV on average (10% of the gap), and by up to 0.67. DD-r²SCAN's missed by 0.13, HISS's by 0.18 and r²SCAN's by 0.28. Differences within a host missed by 0.14 eV, which is 90% of their mean size, though those over 0.2 eV had the right sign in 93% of pairs. The only three in oxides (Ga₂O₃ and ZnO) were all about 0.4 eV too shallow (34 to 71% of their depth). HSE06's gaps of GaN and AlN are 8% too narrow, and the other hybrids' 5 to 16% too wide. Oxides' gaps may be further off.", "relaxation_energies": "Missed. 20 were too large by 0.17 eV on average (53% of the measured mean), as an offset and not a factor, and the other hybrids' were larger still. In GaN about 0.07 eV of that comes from how the measured ones are defined. Changes within a host were good to 28%, and those over 0.1 eV had the right sign in 96% of pairs. Ten phonon energies were 37% too low, largely as they leave out the ions beyond the cell.", "light": "Missed. All 16 energies were too low, by 0.45 eV on average (17%; DD-r²SCAN's missed by 12% and HISS's by 11%) and by up to 1.3 in ZnO, though changes over 0.2 eV within a host all had the right sign. Ten widths in GaN were within 11% on average, but their order was unreliable.", "cross_sections": "Missed badly. 30 of 44 got a value. The 16 that release under three times their relaxation energy were off by a median factor of 10, and by up to 10⁵. The other 14 were off by a median factor of about 6,000, and by up to 10¹⁰ or more, nearly all too low, as were all 7 at attractive centres.", "barriers": "Missed. The cross-sections' own had a value for only 11, which missed by 0.02 eV on average, or as much as their size. Of the 16 classical barriers on the curves, 8 were under 0.1 eV, and the rest were 0.12 to 2.3 eV. So a high barrier or a small cross-section here doesn't show that the real capture is slow."}, "known_error": "A random sample, of 69 levels of 25 defects, was repeated in HSE06 in a cell about twice as large, at one k-point. In gaps over 2 eV the levels moved by 0.3% of the gap on average, the relaxation energies by 1.5% of their mean and the barriers by 5% of theirs. In narrower gaps those were 1.3%, 7% and 27%, the last mostly in a few cases. Cross-sections typically moved under twofold, but at worst by over 10⁵ (in Ge). By the later, fuller set of those repeats, about one in nine distances between the minima, and one in seven Huang–Rhys factors, moved by 10% or more. Searching 26 crossings in all coordinates changed their barriers by about 20% of their mean, and lowered 5 by over 0.1 eV. In a small cell, VASP's HSE06 repeated 172 sums of the two relaxation energies to 0.3% of their mean in the wider gaps, and to 0.5% in the narrower. In one more it ended in another electronic state, and was 55% higher. A barrier that rests on an extended curve is rough. Searching 47 defects again, with three times the random moves, found a state that was over 0.1 eV lower at 5 of their 154 stable charges (3%), all in oxides.", "definitions": "Q is the mass-weighted distance along the straight line from the higher charge's minimum (x = 0) to the lower's (x = 1). A charge's relaxation energy is its energy at the other's structure above its own minimum. Its phonon energy is from the cell's curvature along Q about that minimum, and its Huang–Rhys factor counts the phonons in its relaxation. A barrier on the curves is the least classical energy at which the two states meet, with the carrier at its band's edge. Tunnelling or a crossing off the line can make a real activation energy far lower, and a repulsive centre's field adds to it. Marcus's is (released − λ)²/4λ, for the mean relaxation energy λ, where the two are within twofold. A capture is inverted if it releases more than the final charge's relaxation energy. Light's energies are vertical ones, between the level and that band's edge. They're given where they lie in the gap and both charges keep the carrier on the defect, and don't show that it glows. A width is at half height, for a Gaussian. It takes one vibration along the line for all those in the cell, and so is narrower than they would give wherever soft and stiff ones both take part. A cross-section is for direct capture by many phonons alone, into one final structure, and is the coefficient over √(3kT/m), with the density-of-states mass. It leaves out capture through excited or hydrogen-like states, other vibrations, Auger capture and light, so a real one can be far larger. The carrier is taken to be in its band, though many oxides trap holes by themselves. A host's atom between the sites, with an empty site beside it, has sometimes just swung aside by about 1 Å, with its bonds whole. A small v is a vacancy.", "notes_with_values_in_HSE06_unless_they_name_another_method": ["In this host HSE06 traps a hole with no defect, about 0.11 eV from its band's edge. So a defect binds one only by as much as its level is deeper than that.", "Some of these results are doubtful; see the notes after them."], "band_gap_eV": {"HSE06": 5.72, "DD-r²SCAN": 6.58, "HISS": 6.58, "r²SCAN": 4.59}, "level_above_valence_band_eV": {"HSE06": 0.94, "DD-r²SCAN": 1.38, "HISS": 1.3, "r²SCAN": 0.41}, "distance_between_the_minima_u½Å": {"HSE06": 2.22, "DD-r²SCAN": 2.23, "HISS": 2.21, "r²SCAN": 2.18}, "longest_move_of_an_atom_Å": {"HSE06": 0.12, "DD-r²SCAN": 0.12, "HISS": 0.12, "r²SCAN": 0.12}, "part_of_each_relaxation_energy_from_ions_beyond_the_cell_eV": 0.28, "states": [{"charge": 4, "net_spin_μB": 2, "structure_in_HSE06": "One Ru lies between the sites, with 6 O at 1.89 to 2.11 Å and 2 Hf at 2.63 Å. Of the host's other atoms, these have drawn apart: Hf–O from 2.16 to 2.82 Å and Hf–O from 2.16 to 2.82 Å.", "relaxation_energy_eV": {"HSE06": 0.91, "DD-r²SCAN": 0.94, "HISS": 0.99, "r²SCAN": 0.82}, "phonon_energy_meV": {"HSE06": 33, "DD-r²SCAN": 34, "HISS": 36, "r²SCAN": 32}, "Huang_Rhys_factor": {"HSE06": 22.0, "DD-r²SCAN": 23.0, "HISS": 23.0, "r²SCAN": 20.0}}, {"charge": 3, "net_spin_μB": 1, "structure_in_HSE06": "One Ru lies between the sites, with 6 O at 1.97 to 2.18 Å and 2 Hf at 2.58 Å.", "relaxation_energy_eV": {"HSE06": 0.97, "DD-r²SCAN": 1.0, "HISS": 1.04, "r²SCAN": 0.89}, "phonon_energy_meV": {"HSE06": 34, "DD-r²SCAN": 34, "HISS": 36, "r²SCAN": 33}, "Huang_Rhys_factor": {"HSE06": 24.0, "DD-r²SCAN": 24.0, "HISS": 25.0, "r²SCAN": 22.0}}], "electron_capture": {"reaction": "Ru_i(+4) + e⁻ → Ru_i(+3)", "centre": "attractive", "energy_released_eV": {"HSE06": 4.77, "DD-r²SCAN": 5.2, "HISS": 5.28, "r²SCAN": 4.18}, "barrier_rests_on_an_extended_curve_in": "DD-r²SCAN and r²SCAN", "barrier_on_the_curves_eV": {"HSE06": "over 2.5", "DD-r²SCAN": "over 2.5", "HISS": "over 2.5", "r²SCAN": "over 2.5"}, "Marcus's_barrier_eV": {"HSE06": "over 2.5", "DD-r²SCAN": "over 2.5", "HISS": "over 2.5", "r²SCAN": "over 2.5"}, "emitted_light_eV": {"HSE06": 3.81, "DD-r²SCAN": 4.2, "HISS": 4.23, "r²SCAN": 3.29}, "its_width_at_0_K_eV": {"HSE06": 0.51, "DD-r²SCAN": 0.52, "HISS": 0.54, "r²SCAN": 0.49}, "absorbed_light_that_frees_the_carrier_eV": {"HSE06": 5.69, "DD-r²SCAN": 6.14, "HISS": 6.27}, "doubts_on_the_cross_section": "In HSE06 the capture releases over three times its relaxation energy, where one vibration gives far too little, and other routes usually take over. The coupling along the line is very weak, as it is where symmetry forbids it, so other vibrations, or a band just past the edge, may carry the capture. An attractive centre often captures much faster through its hydrogen-like states.", "direct_multiphonon_cross_section_at_300_K_cm²": {"HSE06": "under 1e-24", "DD-r²SCAN": "under 1e-24", "HISS": "under 1e-24", "r²SCAN": "under 1e-24"}, "in_HSE06": {"coupling_eV_per_u½Å": 0.0001, "coupling_taken_at": "Ru_i(+3)", "Sommerfeld_factor_at_300_K": 42.0}}, "hole_capture": {"reaction": "Ru_i(+3) + h⁺ → Ru_i(+4)", "centre": "repulsive", "energy_released_eV": {"HSE06": 0.94, "DD-r²SCAN": 1.38, "HISS": 1.3, "r²SCAN": 0.41}, "barrier_on_the_curves_eV": {"HSE06": 0.0, "DD-r²SCAN": 0.06, "HISS": 0.03, "r²SCAN": 0.06}, "Marcus's_barrier_eV": {"HSE06": 0.0, "DD-r²SCAN": 0.04, "HISS": 0.02, "r²SCAN": 0.06}, "emitted_light_eV": {"DD-r²SCAN": 0.44, "HISS": 0.31}, "absorbed_light_that_frees_the_carrier_eV": {"HSE06": 1.91, "DD-r²SCAN": 2.38, "HISS": 2.34, "r²SCAN": 1.3}, "no_cross_section": "No usable electron–phonon coupling was obtained."}, "agreement_between_methods": {"the_level_lies": {"in the gap's lower half": "HSE06, DD-r²SCAN, HISS and r²SCAN"}, "the_lower_barrier_on_the_curves_is": {"the hole's": "HSE06, DD-r²SCAN, HISS and r²SCAN"}, "the_electron's_capture_is": {"inverted": "HSE06, DD-r²SCAN, HISS and r²SCAN"}, "the_hole's_capture_is": {"inverted": "HSE06, DD-r²SCAN and HISS", "not inverted": "r²SCAN"}, "range_of_λ_among_the_hybrids_as_percent_of_its_mean": 8}, "atoms_in_HSE06": {"orbital_that_takes_the_carrier": "By Löwdin's projections at x = 0.5 and one k-point, which can make like atoms differ, it has 66% on Ru1 (mostly d), 8% on O1 (mostly p) and 8% on O2 (mostly p), and 1% on the half of the atoms that is furthest from the defect.", "bonds_and_near_distances_that_change_most_Å_from_+4_to_+3": ["O2–Hf2 2.334 → 2.218", "Hf1–O1 2.334 → 2.218", "Hf4–O5 2.815 → 2.715", "Hf3–O6 2.815 → 2.716", "O1–Ru1 1.892 → 1.974", "O2–Ru1 1.892 → 1.974"], "columns": "atom | place at x = 0, in Å from the defect's middle | move to x = 1, in Å | moments at x = 0 and 1, in μB | Bader charges likewise", "nearest_atoms": ["Ru1 | 0.00 0.00 0.00 | 0.00 0.00 0.00 | 1.38 0.77 | 1.75 1.41", "O1 | -0.10 0.80 -1.71 | 0.09 0.05 -0.07 | 0.18 0.06 | -1.21 -1.27", "O2 | 0.10 -0.80 1.71 | -0.09 -0.05 0.07 | 0.18 0.06 | -1.21 -1.27", "O3 | 0.55 -1.69 -0.86 | 0.00 -0.03 -0.01 | 0.06 0.03 | -1.25 -1.27", "O4 | -0.55 1.69 0.86 | 0.00 0.03 0.01 | 0.06 0.03 | -1.25 -1.27", "O5 | -1.86 -0.98 0.00 | -0.06 -0.05 0.01 | 0.01 0.00 | -1.30 -1.32", "O6 | 1.86 0.98 0.00 | 0.06 0.04 -0.01 | 0.01 0.00 | -1.30 -1.32", "Hf1 | 1.96 -0.30 -1.73 | -0.06 0.03 0.00 | 0.01 0.00 | 2.70 2.70", "Hf2 | -1.96 0.30 1.73 | 0.06 -0.03 0.00 | 0.01 0.00 | 2.70 2.70", "Hf3 | 3.98 2.44 -1.14 | -0.02 -0.01 0.01 | 0.00 0.00 | 2.76 2.76", "Hf4 | -3.98 -2.44 1.14 | 0.02 0.01 -0.01 | 0.00 0.00 | 2.76 2.76"]}, "curves_in_HSE06": {"columns": "x | Q in u½Å | the cell's energy in eV above its own minimum, of Ru_i(+4) | of Ru_i(+3). Brackets mark a point that the curve leaves out, as one charge's electrons are changing their state there or before it, and a dash one that wasn't obtained.", "points": ["-1.93 | -4.27 | 2.606 | 5.912", "-1.43 | -3.17 | 1.406 | 4.063", "-0.94 | -2.10 | 0.606 | 2.604", "-0.47 | -1.03 | 0.145 | 1.475", "0.00 | 0.00 | 0.000 | 0.684", "0.25 | 0.55 | 0.041 | 0.384", "0.50 | 1.11 | 0.161 | 0.170", "0.75 | 1.66 | 0.358 | 0.042", "1.00 | 2.22 | 0.629 | 0.000", "1.45 | 3.23 | 1.302 | 0.139", "1.94 | 4.31 | (2.046) | 0.598", "2.44 | 5.42 | – | 1.398", "2.97 | 6.60 | – | 2.597"]}, "host_crystal": {"primitive_cell_Å": ["5.1136 0.0000 -0.0068", "0.0000 5.1816 0.0000", "-0.8647 0.0000 5.2237"], "supercell_matrix": [[-1, 2, -1], [1, 2, 1], [2, -1, -1]], "nearest_image_Å": 12.4, "means_over_directions_in_r²SCAN": {"optical_permittivity": 4.55, "static_permittivity": 17.6, "mean_longitudinal_optical_phonon_meV": 83}, "masses_of_one_band_and_valley_in_HSE06": {"electron": {"density_of_states": 1.6, "harmonic_mean": 1.3}, "hole": {"density_of_states": 3.1, "harmonic_mean": 2.7}}}, "notes_on_the_results": {"notes_with_values_in_HSE06_unless_they_name_another_method": ["In HSE06, DD-r²SCAN, HISS and r²SCAN the charge correction of Ru_i(+4) is large or fits poorly, so the level is less sure."]}, "run_times": ["HSE06 relaxation and search for lower electronic states in our DFT code, 3 runs (145 atoms): 41 to 46 s each on one H200.", "HSE06 in our DFT code: both charges' relaxations, the points of both curves, and the searches for lower electronic states (145 atoms): 355 s on one H200.", "HSE06 relaxation of the perfect supercell, and band edges in the primitive cell, in our DFT code (144 atoms): 19 s on one H200.", "HSE06 electron–phonon couplings with the band edges in our DFT code (145 atoms): 211 s on one H200.", "DD-r²SCAN in our DFT code: both charges' relaxations, the points of both curves, and the searches for lower electronic states (145 atoms): 455 s on one H200.", "DD-r²SCAN relaxation of the perfect supercell, and band edges in the primitive cell, in our DFT code (144 atoms): 17 s on one H200.", "HISS in our DFT code: both charges' relaxations, the points of both curves, and the searches for lower electronic states (145 atoms): 448 s on one H200.", "HISS relaxation of the perfect supercell, and band edges in the primitive cell, in our DFT code (144 atoms): 49 s on one H200.", "r²SCAN in our DFT code: both charges' relaxations, the points of both curves, and the searches for lower electronic states (145 atoms): 1,389 s on 32 vCPUs (Intel Xeon).", "r²SCAN relaxation of the perfect supercell, and band edges in the primitive cell, in our DFT code (144 atoms): 20 s on 32 vCPUs (AMD EPYC)."]}